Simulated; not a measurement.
{"formula": "Zr4AuGa", "space_group": "P4/mcc", "property": "Bader charges", "method": {"name": "r²SCAN, with Bader's analysis of the density", "program": "our DFT code", "known_error": "In our tests on over 100 crystals, our DFT code's and VASP's mean charges of an element differed by 0.01 e in the median, and by about 0.3 e at most, in perchlorates, where our DFT code's match a calculation with all the electrons."}, "notes": ["A Bader charge is not an oxidation state: in a salt it's usually smaller, and in an alloy it also counts how the atoms share the space.", "Our own script averages the atoms' charges, and gives any maximum of the density on a bond between two like atoms of a non-metal or metalloid to those atoms.", "Electrons between the atoms, as in an electride, count as an atom's unless the density has a maximum there.", "The values leave out spin–orbit coupling."], "values": {"mean_charges_e": {"Zr": 0.82, "Au": -1.69, "Ga": -1.59}, "mean_basin_volumes_Å3": {"Zr": 19.4, "Au": 24.9, "Ga": 22.4}}, "structure": {"cell": {"a": 6.777, "c": 5.432}, "sites": [["Zr", "8m", 0.1579, 0.3486, 0], ["Au", "2a", 0, 0, 0.25], ["Ga", "2c", 0.5, 0.5, 0.25]], "relaxed_in": "r²SCAN", "starting_structure": "a calculated one from the Alexandria database"}, "ground_state": {"method": "r²SCAN", "program": "our DFT code", "energy_above_hull_meV_per_atom": 41, "magnetic_order": "none"}, "run_times": {"this_property": ["Our DFT code, r²SCAN single point with Bader charges (12 atoms, 360 k-points): 48 s on 4 vCPUs (Intel Xeon)."]}}